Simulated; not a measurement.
{"formula": "Nd4S3Br6", "space_group": "C2/c", "property": "orbital make-up of the electronic states", "method": {"name": "r²SCAN+rVV10, with Löwdin's projections of the states", "program": "our DFT code", "known_error": "In our tests on 61 crystals, our DFT code and VASP agreed within 0.05 eV on a centre and 1 point on a share nine times in ten, but another choice of orbitals often changes a share by 10 to 60% of itself, and typically moves a centre by 0.1 eV, or by 0.3 for an early metal's d and 0.7 for a metal's p."}, "notes": ["Our DFT code projects the states on free atoms' orbitals, made orthogonal by Löwdin's method, and our own script averages over energy, so counts and shares are approximate.", "A shell's centre is the mean energy of the middle 80% of its filled states, over all its element's atoms, and its marks are the means around their 10% and 90% points. Its count includes its share of the bonds, so a formally empty shell has one too.", "Energies are from the valence-band top, and states are counted down to −17 eV. A shell may have gaps between its marks, so its centre is a mean and needn't be a level. Weight in a distant band can pull a mark far out, and the centre too.", "The shares of the highest filled and the lowest empty state are means over any states that are degenerate with them. Those within 0.3 eV can differ, since a flatter band nearby can outweigh that state.", "The rest of the states lies in shells that aren't named, such as most elements' outer s, or in no orbital, as between the atoms. Most metals' empty p shells aren't projected on, so their neighbours' counts and shares take in part of that weight.", "The d shell of Nd is wide enough to take in part of the neighbours' states, so its weight in the filled states can be too high.", "These states are calculated without spin–orbit coupling, which would split Br 4p.", "The remaining notes are on the crystal's structure and ground state.", "Nd is calculated as trivalent, with its 4f electrons held in the core, so their moment and levels are left out. Its PAW file is pslibrary's, regenerated with an added f projector that was set by agreement with VASP.", "The gap in r²SCAN+rVV10 is usually too narrow, but the 4f levels that are left out, above all Pr's and Tb's, can really lie inside a wide gap, and make the real one narrower still."], "structure": {"cell": {"a": 29.376, "b": 6.849, "c": 7.172, "beta": 94.68}, "sites": [["Nd", "8f", 0.057, 0.1917, 0.4836], ["Nd", "8f", 0.1714, 0.1939, 0.0946], ["S", "4e", 0, 0.9452, 0.25], ["S", "8f", 0.1166, 0.0545, 0.7901], ["Br", "8f", 0.0517, 0.3908, 0.1081], ["Br", "8f", 0.156, 0.4045, 0.4469], ["Br", "8f", 0.2355, 0.0855, 0.8118]], "relaxed_in": "r²SCAN+rVV10", "starting_structure": "a measured one from the Crystallography Open Database"}, "values": {"filled_shells": {"Nd 5d": {"electrons_per_atom": 1.7, "centre_eV": null, "lower_mark_eV": null, "upper_mark_eV": -0.8}, "S 3p": {"electrons_per_atom": 4.7, "centre_eV": -1.37, "lower_mark_eV": -3.0, "upper_mark_eV": -0.3}, "Br 4p": {"electrons_per_atom": 5.4, "centre_eV": -2.22, "lower_mark_eV": -3.5, "upper_mark_eV": -0.9}}, "shares_within_0.3_eV_of_the_valence_band_top_percent": {"S 3p": 74, "Br 4p": 15, "Nd 5d": 9, "the rest": 3}, "shares_within_0.3_eV_of_the_conduction_band_bottom_percent": {"Nd 5d": 87, "Br 4p": 4, "S 3p": 2, "the rest": 8}, "shares_of_the_highest_filled_state_percent": {"S 3p": 71, "Br 4p": 18, "Nd 5d": 8, "the rest": 2}, "shares_of_the_lowest_empty_state_percent": {"Nd 5d": 87, "Br 4p": 3, "S 3p": 1, "the rest": 9}}, "ground_state": {"method": "r²SCAN+rVV10", "program": "our DFT code", "energy_above_hull_meV_per_atom": 1, "magnetic_order_without_4f_moments": "none"}, "notes_on_the_results": {"notes": ["Part of Nd 5d lies far down, among the s bands, which pull its lower mark down to −11.3 eV, and can pull its centre too, which comes out at −3.02 eV, so neither is given as a value."]}, "run_times": {"this_property": ["Our DFT code, r²SCAN+rVV10 single point with density of states (26 atoms, 4×4×4 k-mesh, 648-point k-mesh for the density of states): 2.6 min on 16 vCPUs (AMD EPYC)."]}}